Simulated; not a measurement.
{"formula": "K2CN2", "space_group": "C2/m", "property": "band gap under pressure", "method": {"name": "r²SCAN, from cells of slightly less and more volume with the shape and atoms relaxed, at 0 K", "program": "dft", "known_error": "In our tests of r²SCAN on nine mostly stiff crystals without moments, the gap's dE/d ln V was on average 1.0 eV from the measured one and its dE/dP 7 meV per GPa, though a soft crystal's error per GPa can be many times that."}, "notes": ["The remaining notes are on the crystal's structure and ground state.", "The gap in r²SCAN is typically 20 to 30% too narrow, by our tests."], "caution": "The crystal's structure or ground state is in some doubt; see the notes after the results.", "values": {"gap_slope_with_pressure_meV_per_GPa": 158, "gap_slope_with_log_volume_eV": -5.36, "least_direct_gap_slope_with_log_volume_eV": -5.36, "hydrostatic_bulk_modulus_GPa": 33.9}, "structure": {"cell": {"a": 5.784, "b": 5.686, "c": 5.74, "beta": 108.41}, "sites": [["K", "4i", 0.3239, 0, 0.7127], ["C", "2a", 0, 0, 0], ["N", "4i", 0.1606, 0, 0.2021]], "relaxed_in": "r²SCAN", "starting_structure": "a calculated one from the Materials Project"}, "ground_state": {"method": "r²SCAN", "program": "dft", "energy_above_hull_meV_per_atom": 0, "band_gap_eV": 3.87, "magnetic_order": "none"}, "notes_on_the_results": {"notes": ["With 2% less and more volume (steps of 0.02 in ln V), and the shape and atoms relaxed, the pressure changes by +0.71 and −0.64 GPa, which is a bulk modulus of 33.9 GPa. Each 1% of volume changes a by 0.31%, b by 0.39% and c by 0.34%, and the angles too.", "The r²SCAN gap changes by +108 meV when squeezed and by −107 meV when stretched, so dE/d ln V is −5.36 eV and dE/dP is 158.3 meV per GPa.", "The gap stays direct, so the least direct gap has nearly the same slope.", "The remaining notes are on the crystal's structure and ground state.", "Learned potentials relaxed some other structures of this formula and put them higher, and DFT didn't calculate them, so one may still be lower."]}, "run_times": {"this_property": ["r²SCAN relaxation in a fixed cell, 7 runs (5 atoms, 484 k-points): from 6 s (3 steps) to 9 s (4 steps) on 16 vCPUs (AMD EPYC), summing to 53 s.", "r²SCAN single point with band energies, 3 runs (5 atoms, 96 k-points): from 6 s (bands at 77 k-points) to 8 s (bands at 106 k-points) on 4 vCPUs (AMD EPYC), summing to 20 s.", "Together these used 15 vCPU-minutes."]}}